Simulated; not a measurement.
{"formula": "Tl3BiO3", "space_group": "P2_1/m", "property": "refractive index and optical absorption", "method": {"name": "r²SCAN+rVV10 by independent particles, moved to HSE06's gap, without excitons, local fields, phonons or spin–orbit coupling", "program": "dft", "known_error": "In our tests on 54 crystals with direct gaps over 1.2 eV, it missed the refractive index measured below the gap by 3% on average, while Abbe numbers were about a quarter too high, and absorption near the edge was often only half the measured."}, "notes": ["Local fields would lower the index and the absorption most for light polarised perpendicular to its layers. In our tests on four layered semiconductors, that index less the one within the layers was 0.2 to 0.6 too high, so a large birefringence may be half the real one, and a small one many times too small or of the wrong sign. If p, d or f levels of Tl and Bi form a band edge, spin–orbit coupling mixes them, which can shrink the spread between polarisations.", "The onsets share the error of HSE06's gap. In our tests on 150 semiconductors to which it gave 1 to 4 eV, HSE06 missed the measured gap by 0.3 eV on average, and was up to about 1 eV too narrow in ionic ones.", "Coordinates of k are in the reciprocal axes of the conventional cell.", "The remaining notes are on the crystal's structure and ground state.", "The gap in r²SCAN+rVV10 is typically 20 to 30% too narrow, by our tests."], "caution": "Some of these results are doubtful; see the notes after them.", "structure": {"cell": {"a": 8.473, "b": 3.55, "c": 9.782, "beta": 92.02}, "sites": [["Tl", "2e", 0.0752, 0.25, 0.3459], ["Tl", "2e", 0.5883, 0.25, 0.8539], ["Tl", "2e", 0.6635, 0.25, 0.3828], ["Bi", "2e", 0.1689, 0.25, 0.9127], ["O", "2e", 0.1448, 0.25, 0.6924], ["O", "2e", 0.6091, 0.25, 0.1232], ["O", "2e", 0.9883, 0.25, 0.1118]], "relaxed_in": "r²SCAN+rVV10", "starting_structure": "a guess, made by putting other elements into another crystal's structure, and relaxing or resizing it with learned potentials"}, "values": {"refractive_index_at_long_wavelengths": 2.81, "electronic_permittivity": 7.87, "refractive_index_at_589_nm": 3.35, "refractive_index_at_589_nm_by_polarisation": {"at 19° from c": 3.21, "along b": 3.42, "at 21° from a": 3.42}, "birefringence_at_long_wavelengths": 0.177, "birefringence_at_589_nm": 0.213, "abbe_number": null, "onset_of_direct_absorption_at_1_per_μm_eV": 1.71, "onset_above_band_gap_eV": 0.12, "onset_of_direct_absorption_at_10_per_μm_eV": 2.22, "direct_absorption_at_589_nm_per_μm": 7.6, "efficiency_of_an_ideal_solar_cell_0.5_μm_thick_by_direct_absorption_percent": 25.9}, "ground_state": {"method": "r²SCAN+rVV10", "program": "dft", "energy_above_hull_meV_per_atom": 16, "magnetic_order": "none"}, "notes_on_the_results": {"notes": ["Every transition is moved up by 0.33 eV, which makes the least direct gap 1.69 eV, as in HSE06. The band gap in HSE06 is 1.58 eV, and without phonons nothing is absorbed between the two.", "The transition across r²SCAN+rVV10's least direct gap, at a point near k = (0, 0.46, 0), is allowed: its Kane energy 2|p|²/m is 1.39 eV, as a mean over polarisations.", "Some polarisation reaches 1 per μm at 1.69 eV, and at 1.97 eV all of them do, a spread of 0.28 eV. The first polarisation lies along b and the last at 6° from a, 90° apart.", "Up to 9 eV, the mean ε₂, smoothed by 0.1 eV, has a peak of 8.8 at 3.7 eV.", "Light of 589 nm lies above the direct gap, so the index there is the real part of a complex one, which we haven't tested and which can change fast with the wavelength. The mean index rises by 0.0788 from 656 to 486 nm, for an Abbe number of 29.8, which doesn't count, since the crystal absorbs at or near those wavelengths.", "Sunlight (AM1.5G) offers 26.1 mA/cm² above the band gap of 1.58 eV, of which a film 500 nm thick on a mirror, with no reflection at its front, absorbs 21.9 by direct transitions. With only the radiative loss of a perfect absorber with that gap, a film's efficiency would be 25.9%.", "Spin–orbit coupling, which is left out, narrows the least direct gap by 0.10 eV, and may move the onsets by as much."]}, "run_times": {"this_property": ["HSE06 single point with band energies (14 atoms, 70 k-points, bands at 11 k-points): 26 s on 16 vCPUs (AMD EPYC).", "r²SCAN+rVV10 single point with independent-particle optics (14 atoms, 72 k-points, 129 bands, k·p interpolation between the k-points): 1.9 min on 4 vCPUs (Intel Xeon).", "r²SCAN+rVV10 single point with independent-particle optics (14 atoms, 72 k-points, 1 k-point for the optics, 21 empty bands): 51 s on 4 vCPUs (Intel Xeon).", "Together these used 18 vCPU-minutes."]}}